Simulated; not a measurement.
{"formula": "Ti2Ta2C3", "space_group": "C2/m", "property": "barrier to an atom's migration", "of": {"atom": "C", "mechanism": "interstitial", "path": "the easiest that leads in all three directions"}, "method": {"name": "r²SCAN in a supercell, on paths from nudged elastic bands in the learned potential PET-MAD", "program": "The DFT code, with UPET 0.3.1 and ASE 3.30 for the paths", "known_error": ""}, "notes": ["The barrier is the least energy, above the lowest form of one isolated interstitial, at which the hops that were found join into one network in three directions. The energy to make the interstitial, its binding to other defects, and zero-point motion are left out.", "The supercell has 63 atoms and repeats every 9.4 Å, with the crystal's lattice held. The interstitial is neutral, since the crystal is a metal.", "The potential's own figures, the hops' lengths and the size corrections come from structures that the learned potential PET-MAD relaxed and DFT didn't. The potential was trained on r²SCAN.", "Each energy has its own size correction, for the strain between the defect and its periodic copies, which the potential finds in a cell of 315 atoms.", "The limiting hop is that of DFT's path, and needn't be the one that sets the potential's own barrier.", "The search follows a limited number of forms and hops, and can miss a lower path.", "Fixed settings of the search for hops, unless a run says otherwise: BFGS relaxes the defect's forms to 0.015 eV/Å or for 150 steps, whichever comes first. Each hop is first relaxed halfway along, in up to 5 of the roomiest ways past the atoms in between. Only hops that may bear on a barrier, and a few more, get a band, by one of those ways. Another way gets one only if its middle lies below that band's top, so a lower way can be missed. A band starts with 5 to 9 images between its ends, and has springs of 1 eV/Å² and the improved tangent. FIRE moves it to 0.3 eV/Å or for 25 steps, and then, with its top image climbing and looser limits for the others, to 0.04 eV/Å or for 80 steps. A band that passes a resting place is split there. A top image that hasn't settled is then moved on its own, by BFGS. A hop is given up if its ends relax to other places, if over 0.12 eV/Å is left on its top image, or if an atom jumps over 2.2 Å between images. In a larger cell BFGS relaxes each form and saddle to 0.01 eV/Å or for 110 steps, with a saddle kept from moving along its unstable mode, or along its band if none is found. It counts as lost there if its fastest atom's distance to one of its 4 nearest neighbours changes by over 0.3 Å. Any band still running 120 minutes into the search is stopped, and so is any relaxation at 180 minutes.", "Fixed settings of the denser bands in PET-MAD: up to 12 hops that still have no saddle, and may decide the easiest path or the barrier that was asked for, get such bands from two starts, and keep the lower. Those have 7 to 35 images between their ends, whatever number the run has set, and springs of 5 eV/Å². FIRE moves them whole for up to 250 steps, and only then do their top images climb, by BFGS. They are given up 220 minutes into the search, and in this potential the search's other two limits on time are 180 minutes longer than usual.", "Fixed settings of DFT's correction of a hop: it takes up to 10 quasi-Newton steps, which start from the potential's force constants and move no atom over 0.2 Å. They end once the next is predicted to change the energy by under 0.02 eV, or 0.06 after the last that is allowed, and that change is added. A saddle whose first forces reach 0.15 eV/Å (rms) is also tested by a step off it, if any step is left.", "The values leave out spin–orbit coupling."], "caution": "Some of these results are doubtful; see the notes after them.", "structure": {"cell": {"a": 10.37, "b": 3.117, "c": 5.326, "beta": 101.69}, "sites": [["Ti", "4i", 0.1375, 0, 0.3663], ["Ta", "4i", 0.377, 0, 0.1182], ["C", "2a", 0, 0, 0], ["C", "4i", 0.2496, 0, 0.7477]], "relaxed_in": "r²SCAN", "starting_structure": "a calculated one from the Alexandria database"}, "values": {"barrier_in_all_three_directions_eV": 4.7, "hops_calculated_in_DFT": [{"between": "two like interstitial sites", "atoms_move_in_step": false, "atoms_move_by_Å": [5.38, 3.08], "saddle_above_the_lowest_form_eV": 3.84}, {"between": "two like interstitial sites", "atoms_move_in_step": false, "atoms_move_by_Å": [4.42, 3.08], "saddle_above_the_lowest_form_eV": 4.7}, {"between": "two like interstitial sites", "atoms_move_in_step": false, "atoms_move_by_Å": [4.42, 3.08], "saddle_above_the_lowest_form_eV": 4.7}, {"between": "two like interstitial sites", "atoms_move_in_step": false, "atoms_move_by_Å": [3.14, 3.08], "saddle_above_the_lowest_form_eV": 4.7}, {"between": "two like interstitial sites", "atoms_move_in_step": false, "atoms_move_by_Å": [5.38, 3.14], "saddle_above_the_lowest_form_eV": 4.78}], "neighbours_of_the_atom_that_moves_fastest_at_the_saddle": {"at_the_limiting_saddle": "1 Ti at 1.85 Å and 2 Ta at 2.03 Å", "nearest_other_atom_there": "Ti at 2.32 Å", "nearest_Ti_there_had_they_not_moved": "1.69 Å", "nearest_Ti_when_it_is_on_its_lattice_site": "3 at 2.12 Å"}, "size_correction_in_the_barrier_eV": 0.05, "by_the_learned_potential_alone": {"barrier_in_all_three_directions_eV": 3.84, "energies_along_the_limiting_hop_without_size_correction_eV": [0.0, 0.17, 1.06, 2.31, 3.32, 3.87, 3.99, 3.84, 3.77, 3.78, 3.54, 2.82, 1.74, 0.94, 0.77, 0.78, 0.87, 1.62, 2.82, 3.59, 3.9, 3.85, 3.63, 2.93, 2.03, 0.98, 0.2, 0.0]}}, "ground_state": {"method": "r²SCAN", "program": "dft", "energy_above_hull_meV_per_atom": 21, "magnetic_order": "none"}, "notes_on_the_results": {"notes": ["As the potential relaxes it, without DFT, the interstitial is at (0.50, 0.00, 0.50), with 2 Ta at 2.12 Å and 4 Ti at 2.22 Å.", "The path passes a resting place that DFT didn't calculate, and that the potential, on a structure that it alone relaxed, puts within 0.05 eV of the lowest form. If DFT had it lower than that form, the barrier would be higher by the difference.", "In the potential, and before any correction for the cell's size, the limiting hop has a resting place on the way, 3.23 eV below the saddle.", "On the potential's interstitial and saddle, r²SCAN found forces of 0.21 eV/Å (rms). Relaxing them in r²SCAN moved atoms by up to 0.06 Å. That took 1 step for the interstitial and 1 step for the saddle.", "Of 19 candidate hops, the potential has a finished band for 7. The search dropped 11 of the 19 beforehand, for lying over about 5 eV halfway or for sliding to another resting place. With no correction for the cell's size, it has the limiting hop's top at 3.99 eV. The lowest hops that this calculation left to the potential are one of 3.12 Å along b, with its top at 3.53 eV; one in which 2 atoms move, but not in step, by 4.31 and 3.14 Å, at 6.73 eV. Those with no finished band include one in which 2 atoms move, by 5.32 and 3.08 Å, whose roughly relaxed middle lies at 4.95 eV.", "The easiest path, which crosses the crystal in the bc plane, takes 3.84 eV, by a calculation that rests partly on structures which only the potential relaxed.", "The potential's own barrier is rough, as any over 3 eV is, since a potential learns few cells that are so squeezed.", "In the supercell the potential has 3.53 eV for the saddle that limits its own easiest path, and on the same structures, with no atom moved, a second potential, PET-OMat, has 3.60 eV."]}, "run_times": {"this_property": ["The learned potential PET-MAD, relaxations and nudged elastic bands for an interstitial's hops, then single points of the smaller cell in PET-OMat (64 atoms, at least 7 paths, minima and saddles relaxed again with 316 atoms): 2.6 h on 16 vCPUs (AMD EPYC).", "The learned potential PET-MAD, finite-difference Hessian to precondition DFT's steps, 6 runs (64 atoms): 54 to 74 s each on 4 vCPUs (AMD EPYC), summing to 6.0 min.", "r²SCAN single point, 17 runs (64 atoms, 72 k-points): 33 s to 1.7 min each on 16 vCPUs (AMD EPYC), summing to 19 min.", "Together these used 48 vCPU-hours."]}}